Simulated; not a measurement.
{"fragment": "COOH", "formula": "CHO2", "face": "Al₃Sc(111)", "about": "Part of a network of reactions for the thermal atomic layer deposition of Al3Sc on itself. The slab was cut from the crystal at rev-vdW-DF2's lattice (a = 4.094 Å), and is 7.3 Å thick, with its lowest 50% of atoms held and Al and Sc outermost. In rev-vdW-DF2 it had the lowest surface energy of 9 endings of 5 low-index faces that aren't polar, each in its smallest cell, at chemical potentials midway between those of the film's equilibria with its two neighbouring solids. In rev-vdW-DF2's tests of this slab with Cl, CO and an adatom, a finer k-mesh than the energies' moved an energy of adsorption by up to 0.03 eV (2.3%), a wider cell (where the site was the same) by 0.04 eV (2.8%), and more held layers by 0.11 eV (7.6%), where the percentages are of those energies' mean size.", "method": "Plane-wave PAW DFT. rev-vdW-DF2 made the structures and vibrations, from starts that learned potentials proposed, and r²SCAN+rVV10, optB88-vdW and RPBE are single points on those structures. optB88-vdW is close kin to rev-vdW-DF2, so their agreement shows little, and RPBE has no dispersion, so it binds large fragments too weakly. A star marks what is adsorbed. Each fragment is alone in its cell on a clean face, where a film that grows is crowded and rough. Energies are electronic, with no zero-point energy unless they say so. The slab is Al48Sc16, with its lowest 32 atoms held, in a cell of 1.16 nm² by 25 Å, with a dipole correction. Its k-mesh is 2×2 shifted for structures and 3×3 shifted for energies, which are extrapolated from a Gaussian smearing of 0.2 eV. Each energy had a search for lower electronic states. rev-vdW-DF2's also tested for a magnet, and the other methods have spin only where it found one. Free molecules and solids were relaxed in rev-vdW-DF2 too, in cells and meshes of their own, and each method has one cutoff for them and the slab. Atoms count as bonded within 1.22 times the sum of their covalent radii plus 0.1 Å, and hollows of different stacking aren't told apart. Wavenumbers are with the slab held still, so by the reduced mass the stretch of a bond to one of its atoms is too low, by up to about half where that atom is much the lighter.", "search": "The learned potential PET-MAD relaxed 112 starts, which were made by docking it at random sites. It then tried 64 changes to the lowest. Another learned potential relaxed 144 more starts. DFT relaxed 5 of the proposed structures.", "known_errors": ["Against 9 binding energies of H, O and small molecules on Ru, Rh and Ir, derived from measurements, the mean absolute error was 0.33 eV (29% of the mean size) in rev-vdW-DF2, 0.49 (43%) in r²SCAN+rVV10, 0.33 (29%) in optB88-vdW and 0.29 (25%) in RPBE. In rev-vdW-DF2, all of them were too strong. RPBE's error is mostly that of NH₃ and two alkanes, which it binds too weakly or not at all. In rev-vdW-DF2, 7 differences between them of over 0.2 eV (0.61 on average) were 25% off, and 100% had the right sign. So rev-vdW-DF2 missed our pass mark (0.2 eV and 25%, with differences under 50% off and 85% right in sign). Trends between faces are barely tested. No measured case had a halogen, a precursor or a large ligand, or was on Mo or a compound.", "A random 75 early fragments were searched again, about three times as hard and from another seed. In rev-vdW-DF2 that found a state over 0.1 eV lower (3% of a mean formation energy) in 6 of them, by at most 0.8 eV. The larger ones among them had had about 50 to 65 starts on PET-MAD, where later ones have 112."], "first_starts_that_became_something_else_on_PET-MAD": {"CO* + OH*": 14, "COH* + O*": 7}, "formation_energy_eV": {"reaction": "2 H2O(g) + CH4(g) → COOH* + 3.5 H2(g)", "rev-vdW-DF2": 1.18, "r²SCAN+rVV10": 1.34, "optB88-vdW": 1.05, "RPBE": 2.06, "range": "1.01 eV, 72% of their mean size (0.29 eV without RPBE)", "signs": "agree"}, "in_rev-vdW-DF2": {"bonded": "O to 1 Al and 1 Sc; C to 1 Al and 1 Sc", "bonds_to_the_slab_Å": {"O1–Al(s)": [1.92], "O1–Sc(s)": [2.31], "C2–Al(s)": [2.0], "C2–Sc(s)": [2.57]}, "own_bonds_Å": {"O1–C2": 1.33, "C2–O3": 1.35, "O3–H4": 0.98}, "bader_charge_e": -1.32, "bader_charges_e": {"O1": -1.34, "C2": 0.53, "O3": -1.07, "H4": 0.57}, "work_function_eV": {"clean": 4.43, "with_it": 4.35}, "d_band_centre_of_the_bonded_atoms_when_clean_eV": 1.95, "largest_move_of_a_slab_atom_Å": 0.22, "wavenumbers_cm-1": "91 165 210 252 303 401 561 681 1045 1197 1305 3573", "poses_and_their_eV_above_it_on_the_structures_mesh": [["O to 1 Al and 1 Sc; C to 1 Al and 1 Sc", 0.0], ["O to 1 Al and 1 Sc; C to 1 Al and 1 Sc", 0.02], ["O to 1 Sc; C to 1 Al and 1 Sc", 0.08]], "structure_Å": "O1 0.00 0.00 1.40; C2 1.30 -0.22 1.52; O3 1.73 -0.01 2.77; H4 2.70 -0.12 2.79; Sc(s) 0.60 1.63 -0.11; Al(s) -0.96 -0.87 -0.02; Al(s) 2.27 -0.85 -0.12"}, "run_times": ["a search for a fragment's poses with the learned potential PET-MAD (68 atoms): 601 s on 16 vCPUs (Intel Xeon).", "relaxations with a learned potential, and not DFT (68 atoms): 31 s on one shared H100.", "rev-vdW-DF2 relaxation of a slab, 6 runs (64 to 68 atoms): 17 to 79 s each on 16 vCPUs (AMD EPYC, Intel Xeon).", "rev-vdW-DF2 single point on a slab, with a search for lower electronic states, 3 runs (64 to 68 atoms): 14 to 932 s each on 16 vCPUs (AMD EPYC, Intel Xeon).", "r²SCAN+rVV10 single point on a slab, with a search for lower electronic states, 2 runs (64 to 68 atoms): 59 to 110 s each on 16 vCPUs (AMD EPYC, Intel Xeon).", "optB88-vdW single point on a slab, with a search for lower electronic states, 2 runs (64 to 68 atoms): 23 to 41 s each on 16 vCPUs (AMD EPYC, Intel Xeon).", "RPBE single point on a slab, with a search for lower electronic states, 2 runs (64 to 68 atoms): 12 to 30 s each on 16 vCPUs (AMD EPYC, Intel Xeon).", "rev-vdW-DF2 force constants of an adsorbate by finite differences in the DFT code (68 atoms): 202 s on 16 vCPUs (AMD EPYC)."]}